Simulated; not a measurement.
{"material": "amorphous Hf₅₄Si₃₃Al₁₃ oxide", "nominal_atomic_percent": {"Al": 4.43, "Hf": 18.4, "O": 65.93, "Si": 11.24}, "how_its_cells_were_made": "The learned potential PET-MAD-S 1.6 cooled 6 melts of about 98 atoms (starting temperature 3900 to 4500 K) at 86 to 99 K/ps, with its pressure corrected to DFT's, to 45% of their starting temperature, and then to 300 K in a few ps. VASP, in r²SCAN+rVV10 without spin, then relaxed each glass's atoms and volume at 0 K. Springs kept the hot anions from pairing. So fast a quench leaves more disorder than a real glass has, and the composition may really crystallise or unmix.", "cell": "Number 6 of 6. One cell's values scatter about the glass's.", "atoms_in_the_cell": {"Al": 4, "Hf": 18, "O": 64, "Si": 11}, "structure": {"method": "A learned potential's quench, last relaxed in r²SCAN+rVV10 by our DFT code.", "cubic_cell_side_angstrom": 10.86, "positions_angstrom": {"Al": [[7.39, 9.77, 10.85], [6.91, 1.85, 10.61], [0.98, 9.28, 9.08], [4.99, 4.31, 0.64]], "Hf": [[7.12, 2.14, 5.18], [3.04, 5.87, 2.21], [3.77, 6.7, 5.29], [10.34, 0.42, 6.07], [6.47, 5.19, 3.57], [2.27, 0.93, 3.68], [1.54, 1.16, 8.72], [1.71, 3.06, 0.19], [5.71, 10.32, 3.4], [0.79, 5.48, 4.72], [4.18, 3.14, 6.05], [0.83, 10.76, 0.88], [8.79, 6.14, 7.83], [6.54, 7.93, 6.16], [4.33, 10.36, 6.41], [8.6, 0.58, 2.63], [8.79, 8.0, 2.71], [5.56, 5.33, 8.27]], "O": [[6.39, 9.67, 7.73], [3.43, 7.65, 3.4], [3.22, 2.09, 10.03], [0.26, 2.04, 7.06], [0.47, 1.5, 10.46], [7.89, 2.78, 6.91], [8.28, 2.31, 9.58], [1.04, 5.58, 2.53], [3.2, 4.18, 1.02], [10.53, 3.92, 4.23], [8.36, 8.18, 7.43], [1.39, 3.31, 8.85], [5.68, 3.7, 4.87], [7.52, 4.69, 8.77], [10.07, 10.23, 1.98], [7.48, 0.49, 0.78], [0.51, 4.68, 0.18], [1.74, 1.63, 1.8], [10.83, 9.0, 10.49], [8.6, 10.77, 6.9], [4.85, 3.3, 8.11], [4.97, 5.29, 10.08], [8.31, 8.13, 4.88], [10.26, 7.03, 1.18], [4.46, 8.28, 6.22], [10.05, 6.38, 6.23], [5.64, 7.38, 8.3], [10.42, 7.24, 3.92], [2.82, 2.41, 4.85], [0.37, 10.56, 7.97], [6.11, 9.74, 5.22], [4.02, 9.64, 8.36], [2.34, 9.87, 6.2], [7.66, 6.49, 2.73], [2.9, 7.5, 1.04], [1.97, 10.4, 10.01], [1.32, 8.03, 7.98], [4.21, 5.24, 6.65], [3.43, 1.27, 7.67], [8.42, 9.95, 9.45], [10.72, 8.99, 5.91], [0.62, 0.43, 4.47], [5.7, 1.19, 9.47], [6.64, 1.2, 3.35], [1.79, 7.25, 5.59], [9.58, 2.25, 2.26], [7.95, 3.71, 3.85], [1.15, 4.53, 6.48], [5.74, 6.67, 4.67], [7.56, 9.58, 2.85], [7.13, 6.01, 6.73], [5.09, 5.28, 2.18], [8.37, 8.43, 0.66], [9.45, 4.76, 1.99], [6.13, 3.07, 0.69], [9.44, 6.89, 9.53], [2.14, 9.86, 2.2], [5.89, 9.11, 10.33], [3.9, 10.78, 4.28], [5.4, 1.43, 6.04], [4.71, 9.42, 1.93], [9.8, 4.14, 8.03], [2.8, 5.22, 4.2], [8.88, 1.08, 4.67]], "Si": [[5.34, 8.91, 8.86], [1.43, 8.58, 6.47], [10.74, 5.48, 1.39], [3.3, 8.68, 2.09], [9.8, 7.74, 5.36], [8.32, 3.3, 8.37], [4.41, 1.92, 8.9], [0.45, 3.61, 7.56], [9.42, 3.6, 3.11], [9.69, 7.88, 10.74], [8.05, 9.73, 7.94]]}}, "density": {"method": "The volume that VASP's r²SCAN+rVV10 gave after the learned potential's quench.", "known_error": "It was 4% from the measured density (root mean square) in 45 oxide glasses and dense films.", "g_per_cm3": 6.03}, "thermal_conductivity": {"method": "Calculated by the harmonic theory of Allen and Feldman, in r²SCAN+rVV10 without spin, by our plane-wave PAW DFT code. That relaxed the cell's atoms again at its volume, to 0.003 eV/Å, and found its force constants by perturbation theory, at 500 eV and Γ. They were interpolated to 4×4×4 wavevectors, with the long-ranged forces of the Born charges. A mode's diffusivity sums its couplings to the others by the heat flux, and we gave that sum's delta function a Gaussian's standard deviation of 1.3 meV, which is four spacings of the lower half of the modes. The modes have Bose–Einstein statistics, and the structure is frozen at every temperature. Anharmonicity, the long free paths of sound waves, any electrons' heat and a film's interfaces are left out.", "known_error": "It usually reads low, and it failed its check on films. For about 55 bulk oxide glasses at room temperature, it gave a median 0.8 of the measured value, and 0.65 to 1.1 for eight in ten. About a quarter of those were measured as diffusivities, which we multiplied by our own heat capacities. For 19 oxide and nitride films the median was 0.8 too, but that range was 0.5 to 1.6, and it predicted the changes between one laboratory's films no better than assuming none. In–Zn and In–Ga–Zn oxides read 0.45 to 0.75, and no oxide of Hf or Zr could be checked. Other temperatures are nearly unchecked, and the cold values can be much lower still, as Si₃N₄'s was at 100 K.", "at_300_k_w_per_m_k": 0.63, "along_x_y_and_z_at_300_k_w_per_m_k": [0.644, 0.619, 0.627], "by_temperature_w_per_m_k": {"100 K": 0.314, "150 K": 0.43, "200 K": 0.517, "250 K": 0.582, "300 K": 0.63, "400 K": 0.695, "500 K": 0.733, "600 K": 0.757}}, "dielectric_response": {"method": "Perturbation theory in r²SCAN+rVV10 by our DFT code, on a shifted 2×2×2 mesh, with the ions' part from the harmonic modes at Γ. One soft mode can dominate that part in a cell.", "known_error": "These weren't themselves checked against measurements. In 356 oxide cells both constants were a median 2% above those of a method in VASP, whose static constant erred by about 25% against measured oxides. That one was 1.6 to 1.8 times too high for five of nine films with much La or Zr, and only 0.4 to 0.6 of the four highest measured constants, those of Nb₂O₅, SrTa₂O₆, LaLuO₃ and a bismuth borate.", "electronic_dielectric_constant": 3.28, "static_dielectric_constant": 10.0, "mean_born_charges_e": {"Al": 2.81, "Hf": 4.69, "O": -2.08, "Si": 3.4}}, "run_times": ["r²SCAN+rVV10 relaxation, perturbation theory with a field and Allen–Feldman sums in our DFT code (97 atoms): 569 s on 16 vCPUs (AMD EPYC)."]}